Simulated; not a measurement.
{"formula": "CsHgRhF6", "space_group": "P312", "property": "spin–orbit splittings at the band edges", "method": {"name": "r²SCAN with spin–orbit coupling", "program": "dft", "known_error": "In our tests on 11 semiconductors with no atom heavier than tellurium, r²SCAN's split-off energies were typically 5% under the measured ones (in Carrier and Wei, arXiv:cond-mat/0403409), while its gaps are usually too narrow, and its spin splittings have had only one test against measurement (Sakano et al., arXiv:1205.3005)."}, "notes": ["The bands, and so the gap, were made self-consistent with spin–orbit coupling, with no atom moved.", "Coordinates of k are in the reciprocal axes of the conventional cell.", "The remaining notes are on the crystal's structure and ground state.", "In our tests on compounds of Rh, Ir, Pd, Pt or Au with oxygen or a halogen, the gap in r²SCAN was typically 30 to 50% narrower than HSE06's, which may itself be too wide.", "With spin–orbit coupling a gap in r²SCAN is usually too narrow, so it needn't be nearer the real one than the gap without."], "values": {"r²SCAN_gap_without_the_coupling_eV": 2.01, "r²SCAN_gap_with_the_coupling_eV": 1.89, "valence_top_at": "near k = (0.67, −0.33, 0.33)", "conduction_bottom_at": "Γ", "valence_split_off_energy_eV": 0.22, "valence_spin_splitting_meV": 220, "conduction_spin_splitting_meV": 0, "conduction_spin_splitting_coefficient_α_eV_Å": "under 0.05"}, "structure": {"cell": {"a": 5.84, "c": 6.281}, "sites": [["Cs", "1a", 0, 0, 0], ["Hg", "1d", "1/3", "2/3", 0.5], ["Rh", "1f", "2/3", "1/3", 0.5], ["F", "6l", 0.3909, 0.0448, 0.674]], "relaxed_in": "r²SCAN", "starting_structure": "a calculated one from the Alexandria database"}, "ground_state": {"method": "r²SCAN", "program": "dft", "energy_above_hull_meV_per_atom": 6, "magnetic_order": "none"}, "notes_on_the_results": {"notes": ["Without the coupling, the valence edge at L has three levels within 230 meV. With it, the second pair of levels there lies 190 meV lower than the first, and the third 355 meV lower. That fits one threefold level which the crystal field has split, with a split-off energy of 225 meV, though the levels' orbitals weren't examined. The coupling has the reverse of its sign in p orbitals, so papers often give this energy a minus sign.", "Without the coupling, the conduction edge isn't a threefold level that lies clear of the other bands, so it gets no split-off energy.", "Spins at the valence edge: the next level's spin isn't opposed to the edge's. The edge and the nearest level with an opposed spin lie 217 meV apart, with their spins along [0 0 1]. The edge is a valley away from the k-points at which time reversal makes them meet, so it has no linear coefficient. Of such points the band comes nearest to the edge at M, 43 meV lower, near which its branches part by 2αk, with α of 0.17 eV Å along [0 1 0], 0.12 along [2 1 0], and next to nothing at right angles to both.", "Spins at the conduction edge: the band's two branches lie within 1 meV of each other. Near Γ they have no splitting that is linear in k, or one with a coefficient under 0.05 eV Å."]}, "run_times": {"this_property": ["r²SCAN+SOC single point with band energies (9 atoms, 4×4×4 k-mesh, with a search for the band edges over many further k-points): 20 s on 16 vCPUs (Intel Xeon)."]}}